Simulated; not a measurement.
{"property": "capture of carriers at a defect's level", "host": "monoclinic ZrO₂", "formula": "ZrO2", "space_group": "P2_1/c", "defect": "Al on a site of Zr", "symbol": "Al_Zr", "level": "(0/-1)", "series": ["Capture at the levels of Al_Zr in monoclinic ZrO₂", "Capture at the (0/-1) level of Al_Zr in monoclinic ZrO₂, alone and with a neighbouring defect", "Capture at the (0/-1) level of defects on a site of Zr in monoclinic ZrO₂", "Capture at the (0/-1) level of Al on a cation's site, in several hosts"], "method": "Every value is calculated by DFT, and not measured, in our plane-wave PAW DFT code. Each is under its method's name: the screened hybrid HSE06; DD-r²SCAN, which is r²SCAN with a share of 1/ε∞ = 0.206 of unscreened exact exchange; the middle-range hybrid HISS; or plain r²SCAN, whose gap is too narrow. The cell has 144 sites, on r²SCAN's lattice, with one mean-value k-point and smooth cutoffs centred on 510 eV (HSE06 and HISS) and 540 eV (DD-r²SCAN and r²SCAN). Each charge's start came from a search of many sites, shapes and spins in r²SCAN and HSE06, on an earlier build. HSE06 relaxed those starts. To find two states that a downhill path joins, one charge's structure is then given the other charge and relaxed. Each method relaxed both states at those spins, and followed each along the line through the minima, with closed shells kept unpolarised. Lower electronic states were searched for at both minima's structures, and not at the other points. The points take a looser SCF tolerance than the default, which moved a test's energy by under 0.2 meV. Where the carrier leaves its orbital on the defect, the difference of the two curves is extended as a straight line. Levels have Kumagai and Oba's correction (Phys. Rev. B 89, 195205), and count from that method's own band edges. The ions beyond the cell are added, as a second vibration that a point charge displaces, to the relaxation energies, Huang–Rhys factors, light, barriers and cross-sections. Cross-sections follow Alkauskas, Yan and Van de Walle (Phys. Rev. B 90, 075202), on each method's anharmonic curves. All take HSE06's electron–phonon coupling with the bands within 26 meV of the edge, uncorrected for the cell's charge, and a point charge's Sommerfeld factor at HSE06's harmonic mean mass. That analysis is by our own code. There is no spin–orbit coupling, dispersion term, vibrational entropy or narrowing of the gap by vibrations.", "lab_check": {"result": "This kind missed most of the marks that were set before it was compared with measurements. Only its levels passed. The figures are HSE06's, mostly for Si, Ge and GaN, and no gate oxide or silicon nitride was checked.", "levels": "Passed in HSE06 and DD-r²SCAN, and missed in the other two. 55 of 57 were found, and missed by 0.13 eV on average (10% of the gap), and by up to 0.67. DD-r²SCAN's missed by 0.13, HISS's by 0.18 and r²SCAN's by 0.28. Differences within a host missed by 0.14 eV, which is 90% of their mean size, though those over 0.2 eV had the right sign in 93% of pairs. The only three in oxides (Ga₂O₃ and ZnO) were all about 0.4 eV too shallow (34 to 71% of their depth). HSE06's gaps of GaN and AlN are 8% too narrow, and the other hybrids' 5 to 16% too wide. Oxides' gaps may be further off.", "relaxation_energies": "Missed. 20 were too large by 0.17 eV on average (53% of the measured mean), as an offset and not a factor, and the other hybrids' were larger still. In GaN about 0.07 eV of that comes from how the measured ones are defined. Changes within a host were good to 28%, and those over 0.1 eV had the right sign in 96% of pairs. Ten phonon energies were 37% too low, largely as they leave out the ions beyond the cell.", "light": "Missed. All 16 energies were too low, by 0.45 eV on average (17%; DD-r²SCAN's missed by 12% and HISS's by 11%) and by up to 1.3 in ZnO, though changes over 0.2 eV within a host all had the right sign. Ten widths in GaN were within 11% on average, but their order was unreliable.", "cross_sections": "Missed badly. 30 of 44 got a value. The 16 that release under three times their relaxation energy were off by a median factor of 10, and by up to 10⁵. The other 14 were off by a median factor of about 6,000, and by up to 10¹⁰ or more, nearly all too low, as were all 7 at attractive centres.", "barriers": "Missed. The cross-sections' own had a value for only 11, which missed by 0.02 eV on average, or as much as their size. Of the 16 classical barriers on the curves, 8 were under 0.1 eV, and the rest were 0.12 to 2.3 eV. So a high barrier or a small cross-section here doesn't show that the real capture is slow."}, "known_error": "A random sample, of 69 levels of 25 defects, was repeated in HSE06 in a cell about twice as large, at one k-point. In gaps over 2 eV the levels moved by 0.3% of the gap on average, the relaxation energies by 1.5% of their mean and the barriers by 5% of theirs. In narrower gaps those were 1.3%, 7% and 27%, the last mostly in a few cases. Cross-sections typically moved under twofold, but at worst by over 10⁵ (in Ge). By the later, fuller set of those repeats, about one in nine distances between the minima, and one in seven Huang–Rhys factors, moved by 10% or more. Searching 26 crossings in all coordinates changed their barriers by about 20% of their mean, and lowered 5 by over 0.1 eV. In a small cell, VASP's HSE06 repeated 172 sums of the two relaxation energies to 0.3% of their mean in the wider gaps, and to 0.5% in the narrower. In one more it ended in another electronic state, and was 55% higher. A barrier that rests on an extended curve is rough. Searching 61 defects again, with three times the random moves, found a lower state at 7 of their 183 stable charges (4%).", "definitions": "Q is the mass-weighted distance along the straight line from the higher charge's minimum (x = 0) to the lower's (x = 1). A charge's relaxation energy is its energy at the other's structure above its own minimum. Its phonon energy is from the cell's curvature along Q about that minimum, and its Huang–Rhys factor counts the phonons in its relaxation. A barrier on the curves is the least classical energy at which the two states meet, with the carrier at its band's edge. Tunnelling or a crossing off the line can make a real activation energy far lower, and a repulsive centre's field adds to it. Marcus's is (released − λ)²/4λ, for the mean relaxation energy λ, where the two are within twofold. A capture is inverted if it releases more than the final charge's relaxation energy. Light's energies are vertical ones, between the level and that band's edge. They're given where they lie in the gap and both charges keep the carrier on the defect, and don't show that it glows. A width is at half height, for a Gaussian. It takes one vibration along the line for all those in the cell, and so is narrower than they would give wherever soft and stiff ones both take part. A cross-section is for direct capture by many phonons alone, into one final structure, and is the coefficient over √(3kT/m), with the density-of-states mass. It leaves out capture through excited or hydrogen-like states, other vibrations, Auger capture and light, so a real one can be far larger. The carrier is taken to be in its band, though many oxides trap holes by themselves. A host's atom between the sites, with an empty site beside it, has sometimes just swung aside by about 1 Å, with its bonds whole. A small v is a vacancy.", "notes_with_values_in_HSE06_unless_they_name_another_method": ["In this host HSE06 traps a hole with no defect, about 0.18 eV from its band's edge. So a defect binds one only by as much as its level is deeper than that.", "Some of these results are doubtful; see the notes after them."], "band_gap_eV": {"HSE06": 5.29, "DD-r²SCAN": 6.01, "HISS": 6.14, "r²SCAN": 4.15}, "level_above_valence_band_eV": {"HSE06": 0.95, "DD-r²SCAN": 1.39, "HISS": 1.53, "r²SCAN": 0.26}, "distance_between_the_minima_u½Å": {"HSE06": 2.79, "DD-r²SCAN": 2.84, "HISS": 2.95, "r²SCAN": 2.23}, "longest_move_of_an_atom_Å": {"HSE06": 0.25, "DD-r²SCAN": 0.25, "HISS": 0.29, "r²SCAN": 0.16}, "part_of_each_relaxation_energy_from_ions_beyond_the_cell_eV": 0.27, "states": [{"charge": 0, "net_spin_μB": 1, "structure_in_HSE06": "One Al lies 0.40 Å from a 7-fold site of Zr, with 6 O at 1.86 to 2.11 Å.", "relaxation_is_a_rough_one_from_an_extended_curve_in": "HSE06, DD-r²SCAN and r²SCAN", "relaxation_energy_eV": {"HSE06": 1.18, "DD-r²SCAN": 1.36, "HISS": 1.57, "r²SCAN": 0.66}, "phonon_energy_meV": {"HSE06": 35, "DD-r²SCAN": 36, "HISS": 38, "r²SCAN": 29}, "Huang_Rhys_factor": {"HSE06": 29.0, "DD-r²SCAN": 34.0, "HISS": 38.0, "r²SCAN": 16.0}}, {"charge": -1, "net_spin_μB": 0, "structure_in_HSE06": "One Al lies on a 7-fold site of Zr, with 6 O at 1.87 to 2.20 Å.", "relaxation_energy_eV": {"HSE06": 1.43, "DD-r²SCAN": 1.49, "HISS": 1.59, "r²SCAN": 1.09}, "phonon_energy_meV": {"HSE06": 38, "DD-r²SCAN": 38, "HISS": 38, "r²SCAN": 39}, "Huang_Rhys_factor": {"HSE06": 34.0, "DD-r²SCAN": 35.0, "HISS": 38.0, "r²SCAN": 24.0}}], "electron_capture": {"reaction": "Al_Zr(0) + e⁻ → Al_Zr(-1)", "centre": "neutral", "energy_released_eV": {"HSE06": 4.34, "DD-r²SCAN": 4.62, "HISS": 4.6, "r²SCAN": 3.89}, "Marcus's_barrier_eV": {"HSE06": 1.77, "DD-r²SCAN": 1.79, "HISS": 1.44, "r²SCAN": "over 2.5"}, "emitted_light_eV": {"HSE06": 2.91, "DD-r²SCAN": 3.14, "HISS": 3.02, "r²SCAN": 2.8}, "its_width_at_0_K_eV": {"HSE06": 0.58, "DD-r²SCAN": 0.59, "HISS": 0.6, "r²SCAN": 0.57}, "doubts_on_the_cross_section": "In HSE06 the capture releases over three times its relaxation energy, where one vibration gives far too little, and other routes usually take over. The coupling along the line is very weak, as it is where symmetry forbids it, so other vibrations, or a band just past the edge, may carry the capture.", "direct_multiphonon_cross_section_at_300_K_cm²": {"HSE06": "under 1e-24", "DD-r²SCAN": "under 1e-24", "HISS": "under 1e-24", "r²SCAN": "under 1e-24"}, "in_HSE06": {"coupling_eV_per_u½Å": 0.0007, "coupling_taken_at": "Al_Zr(0)", "Sommerfeld_factor_at_300_K": 1.0}}, "hole_capture": {"reaction": "Al_Zr(-1) + h⁺ → Al_Zr(0)", "centre": "attractive", "energy_released_eV": {"HSE06": 0.95, "DD-r²SCAN": 1.39, "HISS": 1.53, "r²SCAN": 0.26}, "barrier_rests_on_an_extended_curve_in": "HSE06, DD-r²SCAN, HISS and r²SCAN", "barrier_on_the_curves_eV": {"HSE06": 0.02, "DD-r²SCAN": 0.0, "HISS": 0.0, "r²SCAN": 0.07}, "Marcus's_barrier_eV": {"HSE06": 0.02, "DD-r²SCAN": 0.0, "HISS": 0.0, "r²SCAN": 0.11}, "absorbed_light_that_frees_the_carrier_eV": {"HSE06": 2.38, "DD-r²SCAN": 2.88, "HISS": 3.12, "r²SCAN": 1.36}, "doubts_on_the_cross_section": "A value over 1.3e-14 cm² passes what s-wave scattering allows at 300 K, so it only shows that the capture is very fast.", "direct_multiphonon_cross_section_at_300_K_cm²": {"HSE06": 5.4e-13, "DD-r²SCAN": 8.5e-13, "HISS": 7.5e-13, "r²SCAN": 7.2e-14}, "its_range_among_the_hybrids_in_decades": 0.2, "in_HSE06": {"coupling_eV_per_u½Å": 0.047, "coupling_taken_at": "Al_Zr(0)", "Sommerfeld_factor_at_300_K": 13.0, "coefficient_at_300_K_cm³_per_s": 3.4e-06, "cross_section_cm²": {"150 K": 1.1e-12, "450 K": 3.4e-13}, "its_activation_energy_near_300_K_eV": -0.03}}, "agreement_between_methods": {"the_level_lies": {"in the gap's lower half": "HSE06, DD-r²SCAN, HISS and r²SCAN"}, "the_lower_barrier_on_the_curves_is": {"the hole's": "HSE06, DD-r²SCAN, HISS and r²SCAN"}, "the_electron's_capture_is": {"inverted": "HSE06, DD-r²SCAN, HISS and r²SCAN"}, "the_hole's_capture_is": {"not inverted": "HSE06, HISS and r²SCAN", "inverted": "DD-r²SCAN"}, "range_of_λ_among_the_hybrids_as_percent_of_its_mean": 19}, "atoms_in_HSE06": {"orbital_that_takes_the_carrier": "By Löwdin's projections at x = 0.5 and one k-point, which can make like atoms differ, it has 69% on O6 (mostly p), and 3% on the half of the atoms that is furthest from the defect.", "bonds_and_near_distances_that_change_most_Å_from_0_to_-1": ["O2–Al1 1.936 → 2.198", "Zr2–O6 2.336 → 2.100", "O6–Zr1 2.317 → 2.150", "O6–Al1 2.109 → 1.944", "Zr2–O8 2.206 → 2.336", "Zr2–O9 2.102 → 2.230"], "columns": "atom | place at x = 0, in Å from the defect's middle | move to x = 1, in Å | moments at x = 0 and 1, in μB | Bader charges likewise", "nearest_atoms": ["Al1 | 0.00 0.00 0.00 | -0.12 -0.18 0.12 | 0.01 0.00 | 2.59 2.59", "O1 | -1.63 0.88 -0.03 | -0.02 -0.01 0.00 | 0.03 0.00 | -1.43 -1.44", "O2 | 1.06 1.30 -0.96 | 0.02 0.01 0.01 | 0.00 0.00 | -1.47 -1.42", "O3 | -0.74 -0.87 -1.57 | -0.02 -0.02 0.00 | 0.02 0.00 | -1.41 -1.42", "O4 | 0.71 1.04 1.57 | -0.03 -0.02 0.02 | 0.00 0.00 | -1.47 -1.46", "O5 | 1.47 -1.26 -0.55 | -0.01 -0.02 -0.01 | 0.01 0.00 | -1.47 -1.47", "O6 | -1.06 -1.53 0.99 | 0.00 -0.10 0.03 | 0.83 0.00 | -0.86 -1.45", "Zr1 | -0.35 -2.43 3.00 | -0.03 0.06 -0.08 | 0.00 0.00 | 2.72 2.72", "O7 | -1.60 -0.94 3.63 | -0.02 0.01 0.07 | 0.04 0.00 | -1.33 -1.34", "Zr2 | -2.95 -2.88 0.71 | 0.17 0.09 0.01 | 0.01 0.00 | 2.72 2.73", "O8 | -4.02 -3.92 -0.91 | 0.02 0.01 -0.02 | 0.00 0.00 | -1.39 -1.39", "O9 | -4.45 -3.98 1.69 | 0.03 0.02 0.01 | 0.00 0.00 | -1.38 -1.40"]}, "curves_in_HSE06": {"columns": "x | Q in u½Å | the cell's energy in eV above its own minimum, of Al_Zr(0) | of Al_Zr(-1). Brackets mark a point that the curve leaves out, as one charge's electrons are changing their state there or before it, and a dash one that wasn't obtained.", "points": ["-1.36 | -3.80 | 2.641 | 6.491", "-1.04 | -2.89 | 1.427 | 4.714", "-0.70 | -1.96 | 0.619 | 3.271", "-0.36 | -1.00 | 0.154 | 2.103", "0.00 | 0.00 | 0.000 | 1.163", "0.25 | 0.70 | 0.070 | 0.670", "0.50 | 1.39 | 0.265 | 0.306", "0.75 | 2.09 | 0.544 | 0.079", "1.00 | 2.79 | (0.768) | 0.000", "1.33 | 3.72 | (0.959) | 0.157", "1.65 | 4.59 | – | 0.623", "1.95 | 5.44 | – | 1.426", "2.25 | 6.27 | – | 2.630"]}, "host_crystal": {"primitive_cell_Å": ["5.1534 0.0000 -0.0098", "0.0000 5.2249 0.0000", "-0.8617 0.0000 5.2606"], "supercell_matrix": [[-1, -2, -1], [1, -2, 1], [-2, 1, 1]], "nearest_image_Å": 12.5, "means_over_directions_in_r²SCAN": {"optical_permittivity": 4.86, "static_permittivity": 20.1, "mean_longitudinal_optical_phonon_meV": 87}, "masses_of_one_band_and_valley_in_HSE06": {"electron": {"density_of_states": 3.1, "harmonic_mean": 1.4}, "hole": {"density_of_states": 3.3, "harmonic_mean": 2.6}}}, "notes_on_the_results": {"notes_with_values_in_HSE06_unless_they_name_another_method": ["The search for starts, in HSE06 or r²SCAN, met a state well under its own lowest Al_Zr(0), at this charge or another, in which the host had rearranged further or another defect had formed. That state wasn't taken as a start.", "In HISS the carrier changes its orbital on the defect between the minima. The curves keep to one orbital, so barriers beyond that change are less sure."]}, "run_times": ["HSE06 relaxation and search for lower electronic states in our DFT code, 3 runs (144 atoms): 26 to 31 s each on one H100.", "HSE06 in our DFT code: both charges' relaxations, the points of both curves, and the searches for lower electronic states (144 atoms): 233 s on one H100.", "HSE06 relaxation of the perfect supercell, and band edges in the primitive cell, in our DFT code (144 atoms): 16 s on one H200.", "HSE06 electron–phonon couplings with the band edges in our DFT code (144 atoms): 163 s on one H100.", "DD-r²SCAN in our DFT code: both charges' relaxations, the points of both curves, and the searches for lower electronic states (144 atoms): 237 s on one H100.", "DD-r²SCAN relaxation of the perfect supercell, and band edges in the primitive cell, in our DFT code (144 atoms): 24 s on one H200.", "HISS in our DFT code: both charges' relaxations, the points of both curves, and the searches for lower electronic states (144 atoms): 230 s on one H100.", "HISS relaxation of the perfect supercell, and band edges in the primitive cell, in our DFT code (144 atoms): 33 s on one H200.", "r²SCAN in our DFT code: both charges' relaxations, the points of both curves, and the searches for lower electronic states (144 atoms): 754 s on 32 vCPUs (AMD EPYC 9755).", "r²SCAN relaxation of the perfect supercell, and band edges in the primitive cell, in our DFT code (144 atoms): 12 s on 32 vCPUs (AMD EPYC)."]}